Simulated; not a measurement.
{"material": "GaAs/Si₀.₀₉₃₇₅Ge₀.₉₀₆₂₅ on GaAs(110)", "family": "junctions between semiconductors of different families", "design": {"substrate": "GaAs", "face": "110", "first": "GaAs", "second": "Si0.09375Ge0.90625"}, "junction": "GaAs/Si₀.₀₉₃₇₅Ge₀.₉₀₆₂₅ on GaAs(110)", "substrate": "GaAs", "face": "110", "method": "VASP. Each layer is strained to the substrate's lattice and relaxed in r²SCAN+rVV10. Its band edges are HSE06's, plus the shift that spin–orbit coupling gives the valence edge in r²SCAN. A superlattice of the two, relaxed in r²SCAN, lines them up. An alloy's conduction edge is the centre of its lowest unfolded valley. Its valence edge comes from the centre of its cell's three top levels, split again by the standard three-band formula, with its parents' calculated splitting under this strain and the cell's own strength of spin–orbit coupling.", "check_against_measurements": {"summary": "Against 14 measured junctions between families, the barrier for holes missed by 0.38 eV on average and by up to 0.75. Ten have germanium or its tin alloy as one side, six of them from one laboratory, and all ten steps came out too large in size. Only two join a III–V to a II–VI, and both came out about 0.2 eV too small. The other two, with silicon and copper chloride, came out 0.6 eV too small, and silicon-rich layers were left out of these rules after that was seen. Ten were measured on (001), where the offset depends on the interface's make-up, and all were calculated on (110). Barriers for electrons missed by 0.34 on average, their changes were no better than predicting none, and the gaps weren't scored.", "properties": {"barrier for holes": {"bar": "missed, with values 0.38 eV off on average against a bar of 0.34, though its error in a change is 0.17 where predicting no change has 0.49", "least_change_taken_as_resolved": "0.65 eV"}}, "failed": {"barrier for electrons": "an error in a change of 0.34 eV, against a bar of 0.17 and 0.33 for predicting no change"}}, "limits": "The atoms are at rest and the interfaces abrupt. Each layer is taken as coherent and uniform, whether or not it could be grown so. This method's gaps are mostly too small, by up to about 0.3 eV in cubic III–V compounds, 0.5 in cubic II–VI ones and 0.9 in ZnO, so it can close a narrow gap that is really open. Real interfaces between families mix and dope each other, which is left out. Against the centre of the top levels in cells of 256 atoms, in r²SCAN without spin–orbit coupling, an alloy's valence edge was mostly within 0.04 eV, but up to 0.12 too low in alloys of very unlike anions, whose highest, partly localised level lay up to 0.18 above it. The small cell also mixes the valleys, so the conduction edge can lie 0.3 eV above the cell's lowest level, and is then uncertain by about 0.1.", "definition": "A barrier is the step in energy that a carrier meets in passing from the first layer into the second, as the mean of the superlattice's two interfaces. For electrons it is the second layer's conduction edge less the first's, and for holes the first layer's valence edge less the second's.", "barriers_eV": {"HSE06": {"electrons": -0.026, "holes": -0.566}, "HSE06 with spin–orbit coupling": {"electrons": -0.026, "holes": -0.533}}, "alignment_as_calculated": "of type I, with both carriers in the second layer, though its smaller barrier is near enough to zero for the method's error to change the type", "first_layer": {"material": "GaAs", "cell": "four atoms", "unstrained_a_by_Vegards_law_A": 5.651, "mean_strain_in_plane_percent": 0.0, "strain_along_growth_axis_percent": -0.0, "mean_tensile_stress_in_plane_GPa": -0.0, "mean_bond_lengths_A": {"Ga–As": 2.447}, "band_gap_eV": {"HSE06": 1.412, "HSE06 with spin–orbit coupling": 1.304}, "HSE06_valleys_above_conduction_edge_eV": {"Γ": [-0.0], "L": [0.35, 0.35, 0.35, 0.35], "Δ": [0.62, 0.62, 0.62], "X": [0.65, 0.65, 0.65]}, "r2SCAN_splitting_of_top_two_valence_bands_eV": 0.0, "structure_before_relaxing": {"cell_A": [[3.996, 0.0, 0.0], [0.0, 5.651, 0.0], [0.0, 0.0, 3.996]], "symbols": ["Ga", "As", "Ga", "As"], "positions_A": [[0.0, 0.0, 0.999], [0.0, 1.413, 2.997], [1.998, 2.826, 2.997], [1.998, 4.238, 0.999]]}, "structure_after_relaxing": {"cell_A": [[3.996, 0.0, 0.0], [0.0, 5.651, 0.0], [0.0, 0.0, 3.996]], "symbols": ["Ga", "As", "Ga", "As"], "positions_A": [[0.0, 0.0, 0.999], [0.0, 1.413, 2.997], [1.998, 2.826, 2.997], [1.998, 4.238, 0.999]]}}, "second_layer": {"material": "Si0.09375Ge0.90625", "cell": "one special quasirandom structure of 32 atoms", "unstrained_a_by_Vegards_law_A": 5.63, "mean_strain_in_plane_percent": 0.37, "strain_along_growth_axis_percent": -0.21, "mean_tensile_stress_in_plane_GPa": 0.7, "mean_bond_lengths_A": {"Ge–Ge": 2.449, "Si–Ge": 2.413, "Si–Si": 2.371}, "band_gap_eV": {"HSE06": 0.821, "HSE06 with spin–orbit coupling": 0.745}, "HSE06_valleys_above_conduction_edge_eV": {"L": [0.02, 0.0, 0.06, 0.07], "Δ": [0.19, 0.19, 0.2], "Γ": [0.26], "X": [0.32, 0.34, 0.31]}, "splitting_of_top_two_valence_bands_from_its_parents_under_this_strain_eV": 0.031, "small_cells_own_highest_level_above_the_valence_edge_eV": 0.005, "structure_before_relaxing": {"cell_A": [[7.992, 0.0, 0.0], [0.0, 11.302, 0.0], [0.0, 0.0, 7.944]], "symbols": ["Si", "Si", "Ge", "Ge", "Ge", "Ge", "Si", "Ge", "Ge", "Ge", "Ge", "Ge", "Ge", "Ge", "Ge", "Ge", "Ge", "Ge", "Ge", "Ge", "Ge", "Ge", "Ge", "Ge", "Ge", "Ge", "Ge", "Ge", "Ge", "Ge", "Ge", "Ge"], "positions_A": [[0.0, 0.0, 0.993], [0.0, 1.413, 2.979], [1.998, 2.826, 2.979], [1.998, 4.238, 0.993], [0.0, 0.0, 4.965], [0.0, 1.413, 6.951], [1.998, 2.826, 6.951], [1.998, 4.238, 4.965], [0.0, 5.651, 0.993], [0.0, 7.064, 2.979], [1.998, 8.476, 2.979], [1.998, 9.889, 0.993], [0.0, 5.651, 4.965], [0.0, 7.064, 6.951], [1.998, 8.476, 6.951], [1.998, 9.889, 4.965], [3.996, 0.0, 0.993], [3.996, 1.413, 2.979], [5.994, 2.826, 2.979], [5.994, 4.238, 0.993], [3.996, 0.0, 4.965], [3.996, 1.413, 6.951], [5.994, 2.826, 6.951], [5.994, 4.238, 4.965], [3.996, 5.651, 0.993], [3.996, 7.064, 2.979], [5.994, 8.476, 2.979], [5.994, 9.889, 0.993], [3.996, 5.651, 4.965], [3.996, 7.064, 6.951], [5.994, 8.476, 6.951], [5.994, 9.889, 4.965]]}, "structure_after_relaxing": {"cell_A": [[7.992, 0.0, 0.0], [0.0, 11.302, 0.0], [0.0, 0.0, 7.946]], "symbols": ["Si", "Si", "Ge", "Ge", "Ge", "Ge", "Si", "Ge", "Ge", "Ge", "Ge", "Ge", "Ge", "Ge", "Ge", "Ge", "Ge", "Ge", "Ge", "Ge", "Ge", "Ge", "Ge", "Ge", "Ge", "Ge", "Ge", "Ge", "Ge", "Ge", "Ge", "Ge"], "positions_A": [[0.004, 0.027, 1.015], [0.001, 1.393, 2.953], [1.967, 2.794, 2.975], [1.994, 4.21, 0.97], [0.004, 0.028, 4.943], [0.028, 1.415, 6.98], [1.993, 2.817, 6.956], [1.99, 4.204, 4.989], [0.005, 5.641, 0.989], [0.005, 7.059, 2.98], [1.994, 8.481, 2.976], [1.966, 9.921, 0.998], [0.005, 5.641, 4.97], [-0.0, 7.066, 6.952], [1.989, 8.488, 6.957], [1.992, 9.898, 4.962], [3.991, 0.004, 0.989], [3.995, 1.415, 2.979], [6.026, 2.794, 2.974], [5.998, 4.234, 0.996], [3.991, 0.004, 4.97], [3.968, 1.438, 6.953], [5.999, 2.816, 6.956], [6.003, 4.227, 4.961], [3.991, 5.636, 0.993], [3.991, 7.065, 2.976], [5.998, 8.481, 2.976], [6.025, 9.928, 0.994], [3.992, 5.635, 4.966], [3.996, 7.073, 6.956], [6.002, 8.489, 6.957], [5.999, 9.905, 4.966]]}}, "superlattice_before_relaxing": {"cell_A": [[7.992, 0.0, 0.0], [0.0, 11.302, 0.0], [0.0, 0.0, 31.874]], "symbols": ["Ga", "As", "Ga", "As", "Ga", "As", "Ga", "As", "Ga", "As", "Ga", "As", "Ga", "As", "Ga", "As", "Ga", "As", "Ga", "As", "Ga", "As", "Ga", "As", "Ga", "As", "Ga", "As", "Ga", "As", "Ga", "As", "Ga", "As", "Ga", "As", "Ga", "As", "Ga", "As", "Ga", "As", "Ga", "As", "Ga", "As", "Ga", "As", "Ga", "As", "Ga", "As", "Ga", "As", "Ga", "As", "Ga", "As", "Ga", "As", "Ga", "As", "Ga", "As", "Si", "Si", "Ge", "Ge", "Ge", "Ge", "Si", "Ge", "Ge", "Ge", "Ge", "Ge", "Ge", "Ge", "Ge", "Ge", "Ge", "Ge", "Ge", "Ge", "Ge", "Ge", "Ge", "Ge", "Ge", "Ge", "Ge", "Ge", "Ge", "Ge", "Ge", "Ge", "Si", "Si", "Ge", "Ge", "Ge", "Ge", "Si", "Ge", "Ge", "Ge", "Ge", "Ge", "Ge", "Ge", "Ge", "Ge", "Ge", "Ge", "Ge", "Ge", "Ge", "Ge", "Ge", "Ge", "Ge", "Ge", "Ge", "Ge", "Ge", "Ge", "Ge", "Ge"], "positions_A": [[0.0, 0.0, 0.999], [0.0, 1.413, 2.997], [1.998, 2.826, 2.997], [1.998, 4.238, 0.999], [0.0, 0.0, 4.995], [0.0, 1.413, 6.993], [1.998, 2.826, 6.993], [1.998, 4.238, 4.995], [0.0, 0.0, 8.991], [0.0, 1.413, 10.989], [1.998, 2.826, 10.989], [1.998, 4.238, 8.991], [0.0, 0.0, 12.987], [0.0, 1.413, 14.984], [1.998, 2.826, 14.984], [1.998, 4.238, 12.987], [0.0, 5.651, 0.999], [0.0, 7.064, 2.997], [1.998, 8.476, 2.997], [1.998, 9.889, 0.999], [0.0, 5.651, 4.995], [0.0, 7.064, 6.993], [1.998, 8.476, 6.993], [1.998, 9.889, 4.995], [0.0, 5.651, 8.991], [0.0, 7.064, 10.989], [1.998, 8.476, 10.989], [1.998, 9.889, 8.991], [0.0, 5.651, 12.987], [0.0, 7.064, 14.984], [1.998, 8.476, 14.984], [1.998, 9.889, 12.987], [3.996, 0.0, 0.999], [3.996, 1.413, 2.997], [5.994, 2.826, 2.997], [5.994, 4.238, 0.999], [3.996, 0.0, 4.995], [3.996, 1.413, 6.993], [5.994, 2.826, 6.993], [5.994, 4.238, 4.995], [3.996, 0.0, 8.991], [3.996, 1.413, 10.989], [5.994, 2.826, 10.989], [5.994, 4.238, 8.991], [3.996, 0.0, 12.987], [3.996, 1.413, 14.984], [5.994, 2.826, 14.984], [5.994, 4.238, 12.987], [3.996, 5.651, 0.999], [3.996, 7.064, 2.997], [5.994, 8.476, 2.997], [5.994, 9.889, 0.999], [3.996, 5.651, 4.995], [3.996, 7.064, 6.993], [5.994, 8.476, 6.993], [5.994, 9.889, 4.995], [3.996, 5.651, 8.991], [3.996, 7.064, 10.989], [5.994, 8.476, 10.989], [5.994, 9.889, 8.991], [3.996, 5.651, 12.987], [3.996, 7.064, 14.984], [5.994, 8.476, 14.984], [5.994, 9.889, 12.987], [0.004, 0.027, 16.999], [0.001, 1.393, 18.937], [1.967, 2.794, 18.958], [1.994, 4.21, 16.953], [0.004, 0.028, 20.926], [0.028, 1.415, 22.963], [1.993, 2.817, 22.939], [1.99, 4.204, 20.972], [0.005, 5.641, 16.972], [0.005, 7.059, 18.963], [1.994, 8.481, 18.959], [1.966, 9.921, 16.982], [0.005, 5.641, 20.953], [7.991, 7.066, 22.936], [1.989, 8.488, 22.941], [1.992, 9.898, 20.946], [3.991, 0.004, 16.973], [3.995, 1.415, 18.962], [6.026, 2.794, 18.958], [5.998, 4.234, 16.98], [3.991, 0.004, 20.953], [3.968, 1.438, 22.936], [5.999, 2.816, 22.939], [6.003, 4.227, 20.945], [3.991, 5.636, 16.976], [3.991, 7.065, 18.959], [5.998, 8.481, 18.959], [6.025, 9.928, 16.978], [3.992, 5.635, 20.95], [3.996, 7.073, 22.94], [6.002, 8.489, 22.941], [5.999, 9.905, 20.95], [0.004, 0.027, 24.944], [0.001, 1.393, 26.882], [1.967, 2.794, 26.904], [1.994, 4.21, 24.899], [0.004, 0.028, 28.872], [0.028, 1.415, 30.909], [1.993, 2.817, 30.885], [1.99, 4.204, 28.918], [0.005, 5.641, 24.918], [0.005, 7.059, 26.908], [1.994, 8.481, 26.905], [1.966, 9.921, 24.927], [0.005, 5.641, 28.899], [7.991, 7.066, 30.881], [1.989, 8.488, 30.886], [1.992, 9.898, 28.891], [3.991, 0.004, 24.918], [3.995, 1.415, 26.908], [6.026, 2.794, 26.903], [5.998, 4.234, 24.925], [3.991, 0.004, 28.899], [3.968, 1.438, 30.882], [5.999, 2.816, 30.885], [6.003, 4.227, 28.89], [3.991, 5.636, 24.922], [3.991, 7.065, 26.905], [5.998, 8.481, 26.904], [6.025, 9.928, 24.923], [3.992, 5.635, 28.895], [3.996, 7.073, 30.885], [6.002, 8.489, 30.886], [5.999, 9.905, 28.895]]}, "superlattice_after_relaxing": {"cell_A": [[7.992, 0.0, 0.0], [0.0, 11.302, 0.0], [0.0, 0.0, 31.874]], "symbols": ["Ga", "As", "Ga", "As", "Ga", "As", "Ga", "As", "Ga", "As", "Ga", "As", "Ga", "As", "Ga", "As", "Ga", "As", "Ga", "As", "Ga", "As", "Ga", "As", "Ga", "As", "Ga", "As", "Ga", "As", "Ga", "As", "Ga", "As", "Ga", "As", "Ga", "As", "Ga", "As", "Ga", "As", "Ga", "As", "Ga", "As", "Ga", "As", "Ga", "As", "Ga", "As", "Ga", "As", "Ga", "As", "Ga", "As", "Ga", "As", "Ga", "As", "Ga", "As", "Si", "Si", "Ge", "Ge", "Ge", "Ge", "Si", "Ge", "Ge", "Ge", "Ge", "Ge", "Ge", "Ge", "Ge", "Ge", "Ge", "Ge", "Ge", "Ge", "Ge", "Ge", "Ge", "Ge", "Ge", "Ge", "Ge", "Ge", "Ge", "Ge", "Ge", "Ge", "Si", "Si", "Ge", "Ge", "Ge", "Ge", "Si", "Ge", "Ge", "Ge", "Ge", "Ge", "Ge", "Ge", "Ge", "Ge", "Ge", "Ge", "Ge", "Ge", "Ge", "Ge", "Ge", "Ge", "Ge", "Ge", "Ge", "Ge", "Ge", "Ge", "Ge", "Ge"], "positions_A": [[0.005, -0.017, 0.96], [-0.001, 1.328, 3.009], [1.998, 2.736, 2.993], [1.998, 4.173, 0.989], [-0.0, -0.074, 5.008], [-0.0, 1.341, 7.005], [1.998, 2.754, 6.986], [1.997, 4.166, 4.984], [0.0, -0.069, 9.005], [-0.0, 1.342, 11.01], [1.998, 2.755, 10.98], [1.997, 4.167, 8.982], [-0.0, -0.09, 13.001], [-0.0, 1.349, 15.007], [1.996, 2.798, 15.016], [1.997, 4.156, 12.978], [0.001, 5.622, 0.975], [0.002, 6.978, 3.013], [1.998, 8.39, 3.005], [1.999, 9.847, 1.029], [-0.0, 5.578, 5.009], [0.0, 6.993, 7.002], [1.997, 8.406, 6.993], [1.998, 9.816, 4.995], [0.0, 5.58, 8.995], [0.0, 6.991, 10.992], [1.998, 8.402, 10.977], [1.998, 9.82, 8.987], [0.0, 5.566, 12.982], [0.0, 7.026, 14.954], [1.99, 8.468, 15.015], [2.0, 9.808, 12.969], [3.99, -0.014, 0.974], [3.997, 1.33, 3.019], [5.994, 2.74, 3.007], [5.993, 4.196, 1.03], [3.996, -0.075, 5.011], [3.996, 1.342, 7.002], [5.994, 2.754, 6.993], [5.994, 4.166, 4.996], [3.996, -0.07, 8.996], [3.996, 1.343, 10.992], [5.993, 2.755, 10.98], [5.994, 4.168, 8.986], [3.996, -0.085, 12.979], [3.996, 1.371, 14.954], [5.995, 2.798, 15.009], [5.994, 4.157, 12.974], [3.995, 5.625, 0.968], [3.994, 6.978, 3.011], [5.994, 8.391, 2.996], [5.993, 9.858, 1.021], [3.996, 5.578, 5.009], [3.995, 6.993, 7.003], [5.994, 8.405, 6.991], [5.994, 9.814, 4.991], [3.996, 5.579, 8.997], [3.996, 6.989, 10.997], [5.994, 8.402, 10.977], [5.994, 9.819, 8.985], [3.996, 5.572, 12.995], [3.996, 7.038, 14.974], [6.001, 8.468, 15.017], [5.992, 9.807, 12.97], [-0.001, 0.057, 17.021], [0.001, 1.474, 18.925], [1.964, 2.878, 18.97], [1.993, 4.263, 16.956], [0.005, 0.102, 20.914], [0.029, 1.488, 22.952], [1.992, 2.891, 22.949], [1.989, 4.276, 20.985], [-0.001, 5.675, 16.999], [0.003, 7.149, 18.954], [1.994, 8.568, 18.957], [1.956, 9.954, 16.946], [0.005, 5.714, 20.94], [7.991, 7.138, 22.925], [1.989, 8.561, 22.944], [1.992, 9.972, 20.949], [3.996, 0.017, 16.998], [3.995, 1.5, 18.944], [6.028, 2.877, 18.958], [5.998, 4.262, 16.945], [3.99, 0.081, 20.938], [3.967, 1.512, 22.927], [5.999, 2.889, 22.944], [6.002, 4.299, 20.949], [3.997, 5.668, 17.01], [3.994, 7.155, 18.951], [5.998, 8.568, 18.968], [6.035, 9.951, 16.951], [3.991, 5.708, 20.936], [3.996, 7.145, 22.928], [6.003, 8.562, 22.946], [5.999, 9.982, 20.958], [0.004, 0.1, 24.93], [0.002, 1.464, 26.862], [1.966, 2.866, 26.913], [1.994, 4.283, 24.907], [0.005, 0.112, 28.849], [0.036, 1.466, 30.894], [1.998, 2.858, 30.869], [1.991, 4.284, 28.928], [0.005, 5.715, 24.91], [0.005, 7.132, 26.901], [1.994, 8.555, 26.913], [1.965, 9.994, 24.932], [0.007, 5.725, 28.897], [7.991, 7.091, 30.916], [1.996, 8.501, 30.853], [1.993, 9.982, 28.901], [3.991, 0.077, 24.91], [3.995, 1.487, 26.9], [6.027, 2.865, 26.912], [5.998, 4.306, 24.931], [3.991, 0.09, 28.898], [3.96, 1.468, 30.917], [5.994, 2.844, 30.859], [6.002, 4.311, 28.898], [3.991, 5.71, 24.911], [3.992, 7.139, 26.892], [5.999, 8.555, 26.914], [6.026, 10.0, 24.929], [3.991, 5.713, 28.879], [3.996, 7.089, 30.9], [5.996, 8.503, 30.851], [5.999, 9.99, 28.904]]}, "run_times": ["r²SCAN+rVV10 relaxation of a strained layer in VASP, 2 runs (4 to 32 atoms): 31 to 2,188 s each on 16 vCPUs (AMD EPYC, Intel Xeon).", "r²SCAN and HSE06 levels of a strained layer in VASP, 2 runs (4 to 32 atoms): 118 to 3,160 s each on 16 vCPUs (AMD EPYC, Intel Xeon).", "r²SCAN levels of a strained layer, without and with spin–orbit coupling, in VASP, 2 runs (4 to 32 atoms): 30 to 796 s each on 16 vCPUs (AMD EPYC, Intel Xeon).", "r²SCAN relaxation of the superlattice in VASP (128 atoms): 1,993 s on 60 vCPUs (AMD EPYC)."]}